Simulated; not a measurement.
{"material": "amorphous SiO₂/largely crystalline HfO₂ with an oxide layer of 75% U and 25% Al", "family": "dipole layers between amorphous silica and largely crystalline hafnia", "design": {"dopant": "U", "codopant": "Al", "share": 25}, "added_cations_1e14_per_cm2": {"Al": 1.81, "U": 5.44}, "method": "Learned potentials made this structure. NEP89 quenched the two films, and PET-MAD relaxed them, and then, with every mass set to 25 u, melted the middle of the stack at 5000 K, held it at 3200 K for 4.5 ps, cooled it to 1400 K in 9 ps and then to 100 K, and relaxed it. r²SCAN at 500 eV (PAW, Γ point, dipole correction) then relaxed it for up to 12 steps, towards 0.12 eV/Å. Atoms tagged 0 stayed where the potentials put them, and those tagged 2 moved as one body. The undoped stacks' and crystalline oxides' values were calculated beforehand in the DFT code, with the same PAW files. A threshold shift is the vacuum step of a blank, which is the same stack with a layer of HfO₂, less this stack's.", "check_against_measurements": "This method missed its check: for six elements, differences between mean shifts were 0.32 V off, where 0.25 was allowed and predicting no change gives 0.44. That supports a large change's direction, and not its size. The other quantities are unchecked. Measured with Al alone, in other stacks: +40 mV for each 10¹⁴/cm² (Suarez-Segovia et al., IEEE Electron Device Letters), and +0.12 V for 0.56 nm of its oxide (Zheng et al., IEEE Transactions on Electron Devices, 2022). No measured shift was compared for U.", "limits": "There is no silicon channel, gate metal or fixed charge, and the layer was put at the interface by hand. The potentials have no explicit long-range electrostatics. PET-MAD's energies favour large dipoles more than r²SCAN's do, so it probably exaggerates differences between layers. The slab's free faces can set its gap. The melt's height is fixed by an assumed volume for each oxide, which the added thickness mostly repeats.", "note": "This is one small glass. Its step scatters from glass to glass by 0.6 to 1.2 V, depending on the layer, so only the mean of many is a prediction. A state's shares are as the DFT code divides it among the atoms, and another division would give other shares.", "zero_of_the_shifts": "The blank only adds HfO₂ to HfO₂, which should shift nothing, yet its vacuum step lies 0.26 ± 0.05 V from that of the stack with no layer, for an unknown cause. So the zero of these shifts is unsure by about that much, and those from the blank were mostly more negative than the measured ones. This layer's mean shift is negative from the blank and positive from the stack with no layer, so the calculation doesn't show which way it moves a threshold.", "threshold_shift_of_all_cells_V": {"mean": -0.113, "standard_error": 0.063, "cells": 118, "mean_from_the_stack_with_no_layer": 0.161}, "r2SCAN": {"vacuum_step_hafnia_less_silica_eV": -1.798, "slab_gap_eV": 1.385, "highest_filled_state_shares": {"O": 0.89, "Si": 0.0, "Hf": 0.01, "Al": 0.03, "U": 0.07}, "lowest_empty_state_shares": {"O": 0.12, "Si": 0.0, "Hf": 0.01, "Al": 0.0, "U": 0.87}, "threshold_shift_V": 0.158, "largest_force_left_eV_per_angstrom": 1.585, "dopants": {"Al": {"effective_coordination_number": 3.82, "oxygen_bond_angstrom": 1.766, "share_of_its_oxygens_on_Si": 0.0, "share_of_its_oxygens_on_Hf": 0.57}, "U": {"effective_coordination_number": 4.46, "oxygen_bond_angstrom": 1.999, "share_of_its_oxygens_on_Si": 0.0, "share_of_its_oxygens_on_Hf": 0.7}}, "Si_O_Si_bridges": 46, "oxygens_on_one_Si": 4, "O_O_bonds": 0}, "HSE06_on_that_structure": {"vacuum_step_hafnia_less_silica_eV": -1.899, "slab_gap_eV": 2.705}, "structure_from_the_learned_potentials": {"cell_angstrom": [10.5, 10.5, 30.0], "elements": "O O Si O Si O Si O O O O Si O Si O O Si O O O O O O Si O O O O Si O O O Si Si Si O O Si O O Si O Si O O Si Si O O Si O Si Si O Si Si O O O O O O O O O O O Si O O Si Si O O Hf Hf O O O Hf Hf O O O O Hf Hf O Hf O Hf Hf O O O O O O O Hf Hf O O O O O O O O O Hf Hf O O O Hf Hf O O Hf O Hf O O O O Hf O Hf Hf O Hf Hf O O O O O Hf O Hf O O O O Al O O O U O O O O O O O O O U O U U O O O Al U O O O U O", "tags": "00001100111011010101000000110000100001011011001110101111010001100100101011122122111212212221211121221111211112211212122221222111222112221212122111111111111111111111111111111", "positions_angstrom": [[2.664, 7.051, 7.441], [5.564, 3.476, 7.913], [6.219, 0.589, 6.943], [2.446, 10.055, 8.853], [5.442, 4.329, 11.607], [5.907, 0.619, 10.336], [6.163, 3.412, 6.412], [1.375, 8.033, 5.409], [6.31, 0.025, 12.995], [6.791, 7.001, 10.085], [1.602, 8.227, 13.116], [8.824, 4.387, 7.23], [5.164, 5.949, 11.751], [3.434, 2.462, 12.812], [7.292, 1.156, 8.055], [1.269, 7.771, 9.832], [5.41, 6.345, 5.919], [4.111, 7.18, 9.733], [6.736, 7.254, 5.61], [0.172, 10.103, 10.072], [0.376, 8.959, 7.66], [8.032, 5.595, 7.91], [9.531, 3.603, 8.471], [0.558, 3.048, 8.493], [3.46, 4.846, 8.491], [6.916, 9.828, 6.208], [4.71, 3.478, 12.81], [8.136, 2.036, 10.468], [0.179, 8.973, 6.062], [4.008, 6.889, 5.225], [3.392, 2.081, 8.513], [5.607, 4.732, 5.595], [0.844, 3.939, 11.392], [7.649, 8.38, 6.4], [3.836, 6.4, 8.368], [9.908, 4.815, 6.09], [5.872, 1.86, 5.946], [9.464, 9.647, 11.062], [5.21, 6.528, 7.517], [9.788, 8.097, 11.519], [8.274, 3.031, 11.764], [7.77, 8.082, 8.011], [5.338, 7.282, 10.794], [9.415, 6.534, 9.642], [9.162, 8.438, 5.763], [3.307, 0.58, 7.89], [7.97, 6.809, 8.976], [8.025, 2.353, 13.2], [9.811, 3.591, 11.815], [0.934, 4.253, 5.984], [9.747, 3.942, 17.128], [4.21, 3.451, 8.777], [7.404, 0.817, 9.691], [3.998, 0.925, 12.057], [1.089, 9.215, 9.088], [5.348, 10.448, 11.71], [0.987, 2.714, 5.363], [4.734, 3.627, 10.311], [1.383, 4.032, 7.514], [1.86, 5.415, 5.351], [4.829, 0.07, 7.639], [1.128, 3.195, 9.968], [8.16, 9.921, 10.085], [2.594, 0.757, 6.436], [7.766, 3.491, 6.431], [7.064, 4.138, 11.585], [0.278, 0.039, 5.555], [2.464, 6.873, 5.821], [5.13, 8.799, 11.443], [0.528, 1.597, 7.744], [0.108, 6.962, 10.649], [1.073, 1.298, 6.214], [1.348, 0.481, 12.292], [2.07, 2.638, 17.324], [8.901, 9.024, 20.61], [2.452, 8.765, 24.355], [0.982, 8.768, 22.961], [2.316, 5.669, 14.518], [8.953, 8.776, 22.754], [2.454, 1.764, 24.354], [8.018, 0.501, 13.834], [10.228, 0.023, 21.099], [10.032, 1.866, 18.61], [1.307, 0.017, 24.775], [1.898, 8.277, 15.754], [2.453, 5.262, 24.352], [10.37, 3.515, 23.239], [10.242, 6.7, 15.046], [7.707, 5.267, 24.339], [3.751, 7.014, 24.724], [5.116, 7.016, 23.249], [3.537, 1.619, 20.563], [3.75, 0.015, 24.73], [3.241, 10.379, 16.92], [4.024, 4.135, 16.364], [0.8, 5.608, 11.29], [8.953, 1.766, 22.757], [3.05, 8.028, 18.52], [0.985, 5.264, 22.956], [5.114, 0.016, 23.251], [3.907, 8.75, 20.394], [7.468, 4.403, 19.929], [4.874, 0.066, 21.103], [8.069, 9.756, 18.705], [3.699, 8.77, 22.769], [10.168, 3.936, 20.715], [8.56, 0.926, 15.837], [1.712, 2.161, 19.937], [6.948, 3.58, 16.599], [6.228, 8.767, 22.955], [5.117, 3.515, 23.248], [5.796, 5.042, 17.024], [0.6, 10.237, 17.43], [6.231, 1.764, 22.962], [4.511, 1.566, 18.862], [10.372, 7.016, 23.237], [7.206, 8.108, 17.981], [9.004, 7.019, 24.707], [6.56, 0.014, 24.773], [7.706, 8.767, 24.34], [8.956, 5.268, 22.754], [9.663, 5.968, 16.738], [1.306, 3.516, 24.775], [9.002, 0.019, 24.717], [3.703, 1.763, 22.768], [9.218, 7.96, 17.236], [0.72, 0.34, 19.429], [2.528, 7.104, 20.735], [7.708, 1.765, 24.344], [10.368, 0.019, 23.242], [3.751, 3.511, 24.724], [6.428, 0.329, 19.58], [1.311, 7.053, 19.098], [6.231, 5.267, 22.954], [6.561, 3.519, 24.77], [1.309, 7.013, 24.77], [5.023, 6.992, 21.115], [9.001, 3.517, 24.71], [0.554, 3.593, 18.863], [3.702, 5.262, 22.768], [8.39, 2.342, 17.246], [0.984, 1.767, 22.959], [6.562, 7.018, 24.768], [4.539, 3.481, 21.065], [7.256, 1.848, 18.715], [2.834, 5.463, 16.116], [0.249, 8.701, 19.418], [5.038, 5.33, 18.825], [7.768, 7.362, 19.854], [8.749, 5.516, 20.519], [9.221, 0.002, 12.387], [5.506, 8.983, 19.096], [5.88, 8.717, 16.552], [10.134, 5.766, 18.824], [3.061, 1.817, 14.258], [7.499, 10.308, 21.104], [7.468, 6.214, 17.08], [2.12, 3.309, 12.238], [5.275, 1.435, 16.02], [3.851, 8.578, 16.497], [1.472, 5.95, 17.222], [10.064, 9.514, 16.001], [3.877, 5.38, 20.502], [8.771, 9.115, 14.67], [0.633, 0.126, 14.793], [3.884, 9.371, 14.376], [1.346, 7.066, 14.413], [3.706, 1.995, 16.651], [4.315, 6.571, 16.313], [2.545, 10.26, 20.193], [10.026, 6.942, 21.136], [2.356, 10.106, 13.467], [2.194, 4.844, 19.543]]}, "structure_after_r2SCAN": {"cell_angstrom": [10.5, 10.5, 30.0], "elements": "O O Si O Si O Si O O O O Si O Si O O Si O O O O O O Si O O O O Si O O O Si Si Si O O Si O O Si O Si O O Si Si O O Si O Si Si O Si Si O O O O O O O O O O O Si O O Si Si O O Hf Hf O O O Hf Hf O O O O Hf Hf O Hf O Hf Hf O O O O O O O Hf Hf O O O O O O O O O Hf Hf O O O Hf Hf O O Hf O Hf O O O O Hf O Hf Hf O Hf Hf O O O O O Hf O Hf O O O O Al O O O U O O O O O O O O O U O U U O O O Al U O O O U O", "tags": "00001100111011010101000000110000100001011011001110101111010001100100101011122122111212212221211121221111211112211212122221222111222112221212122111111111111111111111111111111", "positions_angstrom": [[2.664, 7.051, 7.441], [5.564, 3.476, 7.913], [6.219, 0.589, 6.943], [2.446, 10.055, 8.853], [5.412, 4.302, 11.619], [5.889, 0.603, 10.295], [6.163, 3.412, 6.412], [1.375, 8.033, 5.409], [6.315, -0.017, 12.935], [6.773, 6.986, 10.083], [1.665, 7.952, 13.235], [8.824, 4.387, 7.23], [5.141, 5.926, 11.757], [3.404, 2.39, 12.786], [7.292, 1.156, 8.055], [1.271, 7.786, 9.85], [5.41, 6.345, 5.919], [4.091, 7.167, 9.742], [6.736, 7.254, 5.61], [0.131, 10.124, 10.004], [0.376, 8.959, 7.66], [8.032, 5.595, 7.91], [9.531, 3.603, 8.471], [0.558, 3.048, 8.493], [3.46, 4.846, 8.491], [6.916, 9.828, 6.208], [4.662, 3.432, 12.804], [8.107, 2.031, 10.472], [0.179, 8.973, 6.062], [4.008, 6.889, 5.225], [3.392, 2.081, 8.513], [5.607, 4.732, 5.595], [0.819, 3.919, 11.393], [7.649, 8.38, 6.4], [3.836, 6.4, 8.368], [9.908, 4.815, 6.09], [5.872, 1.86, 5.946], [9.473, 9.666, 11.04], [5.21, 6.528, 7.517], [9.825, 8.134, 11.536], [8.25, 3.019, 11.768], [7.77, 8.082, 8.011], [5.323, 7.253, 10.792], [9.401, 6.561, 9.67], [9.162, 8.438, 5.763], [3.307, 0.58, 7.89], [7.963, 6.809, 8.974], [8.001, 2.326, 13.2], [9.785, 3.582, 11.825], [0.934, 4.253, 5.984], [9.799, 3.831, 16.932], [4.21, 3.451, 8.777], [7.396, 0.808, 9.678], [3.992, 0.88, 12.02], [1.085, 9.219, 9.076], [5.35, 10.424, 11.658], [0.987, 2.714, 5.363], [4.724, 3.612, 10.315], [1.383, 4.032, 7.514], [1.86, 5.415, 5.351], [4.829, 0.07, 7.639], [1.118, 3.19, 9.972], [8.134, 9.912, 10.11], [2.594, 0.757, 6.436], [7.766, 3.491, 6.431], [7.032, 4.117, 11.614], [0.278, 0.039, 5.555], [2.464, 6.873, 5.821], [5.071, 8.778, 11.442], [0.528, 1.597, 7.744], [0.109, 6.971, 10.665], [1.073, 1.298, 6.214], [1.444, 0.184, 12.112], [2.068, 2.415, 17.146], [8.912, 8.954, 20.489], [2.475, 8.704, 24.218], [1.004, 8.707, 22.825], [2.288, 5.328, 14.593], [8.975, 8.715, 22.618], [2.477, 1.702, 24.218], [8.014, 0.463, 13.771], [10.235, -0.037, 20.939], [10.087, 1.834, 18.457], [1.329, -0.045, 24.639], [2.007, 7.812, 15.964], [2.476, 5.2, 24.216], [10.393, 3.453, 23.103], [10.255, 6.609, 15.108], [7.73, 5.205, 24.202], [3.774, 6.952, 24.588], [5.139, 6.954, 23.113], [3.541, 1.576, 20.423], [3.773, -0.047, 24.593], [3.26, 10.129, 17.011], [4.169, 3.823, 16.338], [0.781, 5.592, 11.3], [8.976, 1.704, 22.62], [3.033, 7.728, 18.59], [1.008, 5.202, 22.82], [5.137, -0.046, 23.115], [3.858, 8.698, 20.335], [7.679, 4.505, 18.976], [4.87, 0.01, 20.964], [8.02, 9.626, 18.598], [3.721, 8.708, 22.632], [10.052, 3.864, 20.499], [8.668, 0.773, 15.762], [1.743, 2.106, 19.75], [7.094, 3.461, 16.446], [6.251, 8.705, 22.819], [5.14, 3.453, 23.112], [5.866, 4.776, 17.057], [0.507, 10.132, 17.289], [6.253, 1.702, 22.826], [4.51, 1.513, 18.713], [10.394, 6.954, 23.101], [7.132, 7.983, 17.925], [9.026, 6.957, 24.571], [6.583, -0.048, 24.637], [7.728, 8.705, 24.204], [8.979, 5.206, 22.618], [9.377, 5.798, 16.624], [1.329, 3.454, 24.639], [9.024, -0.043, 24.581], [3.725, 1.701, 22.632], [9.088, 7.845, 17.139], [0.722, 0.308, 19.264], [2.465, 7.077, 20.823], [7.731, 1.703, 24.208], [10.391, -0.043, 23.105], [3.773, 3.45, 24.588], [6.428, 0.235, 19.455], [1.202, 6.948, 19.201], [6.253, 5.205, 22.818], [6.584, 3.458, 24.634], [1.332, 6.951, 24.634], [5.03, 6.915, 20.972], [9.024, 3.456, 24.574], [0.717, 3.562, 18.512], [3.725, 5.2, 22.632], [8.467, 2.212, 17.16], [1.007, 1.705, 22.823], [6.585, 6.956, 24.632], [4.517, 3.427, 20.933], [7.288, 1.747, 18.614], [2.922, 5.12, 16.154], [0.233, 8.646, 19.283], [4.988, 5.179, 18.82], [7.768, 7.214, 19.78], [8.75, 5.37, 20.313], [9.267, 0.053, 12.353], [5.439, 8.882, 18.965], [5.84, 8.56, 16.436], [10.07, 5.749, 18.6], [3.06, 1.689, 14.213], [7.496, 10.226, 20.982], [7.308, 6.167, 16.854], [2.07, 3.217, 12.24], [5.333, 1.158, 15.96], [3.873, 8.309, 16.544], [1.692, 5.304, 17.418], [10.023, 9.319, 15.878], [3.806, 5.357, 20.428], [8.739, 9.019, 14.527], [0.81, -0.256, 14.682], [3.838, 9.19, 14.446], [1.401, 6.774, 14.502], [3.725, 1.703, 16.523], [4.368, 6.286, 16.344], [2.541, 10.208, 20.042], [10.127, 6.826, 20.964], [2.453, 9.868, 13.31], [2.023, 4.755, 19.809]]}, "run_times": ["melt and quench of 2 cells with the learned potential PET-MAD, 64 runs (173 atoms): 2,999 to 6,741 s each on 4 vCPUs (AMD EPYC, Intel Xeon).", "r²SCAN relaxation, 126 runs (173 atoms): 633 to 6,068 s each on 16 vCPUs (AMD EPYC, Intel Xeon).", "HSE06 single point, 4 runs (173 atoms): 687 to 966 s each on 16 vCPUs (AMD EPYC, Intel Xeon)."]}